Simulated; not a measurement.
{"what": "Modifying a surface, as before an etch: added H, on bare wurtzite ZnO(10-10)", "coverage": "6 H atoms in the cell, which is 4.5 per nm², or 3/4 for each (1×1) cell of the unreconstructed face", "series": "The coverage changes, through 2, 6, 8, 12, 16 and 24 in the cell.", "method": "Plane-wave PAW DFT in our DFT code, with a smooth cutoff centred on 570 eV, a Γ-centred 2×2 mesh, a dipole correction, and Gaussian smearing of 0.02 eV, extrapolated to zero. Slabs and gases were relaxed in r²SCAN+rVV10. RPBE, rev-vdW-DF2 and HSE06 are single points on the r²SCAN+rVV10 structures and lattice, and of those only rev-vdW-DF2 has dispersion. The cell keeps the untreated lattice, so a modified layer can be strained. Energies have no zero-point, thermal or spin–orbit terms, and none is a barrier. Each slab's energy had a search for lower electronic states, spin-polarised ones included (a lighter one in HSE06). Each gas is the lowest of a few shapes, in each functional's own lowest spin, which needn't be the measured ground state.", "starting_surface": "Zn₆₄O₆₄, over 134.1 Å². The slab was cut from the bulk crystal, with 4 bilayers, of which the lowest 2 are held. Its back is bare and relaxed.", "search": "Basin hopping with short anneals, on the learned potentials PET-MAD-XS and PET-MAD-S (1.6), which have no spin, tried 8,543 structures, with the added atoms on the surface, in its bonds and beneath it. The lowest structures at a lower coverage (repeated at other sites) were also tried here, first on a learned potential. The structure shown was missed by this coverage's own search, and made by repeating a lower coverage's changes at other sites. The surface's own atoms could move, but none was added or lost. A structure didn't count if a molecule had come off (but for a hydride that hydrogen bonds hold), if two like added atoms had bonded, if one lay among the held atoms, or if it stood over 6 Å above the starting top. DFT calculated 20 of them and relaxed 16, with PET-MAD-S choosing the optimiser's steps. The lowest in this cell needn't be the real surface's form, nor one that it can reach.", "known_errors": "This surface's values haven't been checked against measurements. On elemental metals, r²SCAN+rVV10 overbound 14 measured adatoms by a mean 12% of their bonds (0.41 eV), and RPBE erred by 5%. Against nine measured enthalpies of reactions among main-group gases, the bare electronic energies were off by a mean 2% (0.16 eV) in r²SCAN+rVV10, 8% in RPBE, 5% in rev-vdW-DF2 and 2% in HSE06. Against four of tungsten's fluorides, which also lack spin–orbit coupling, r²SCAN+rVV10 overbound by a mean 7% (0.9 eV). Removal energies haven't been checked against measurements, and aren't etch rates. They can jump by several eV between coverages, with how well the hole heals. Of about 1,600 whose remaining atoms another calculation also reached, a fifth were over 10% lower with the rest in its lowest known form. RPBE's removal energies can be far below the others'. In one test each on Si, TiN and HfO₂, relaxing the slabs in RPBE at its own volume raised them by 1, 5 and 19% (up to 0.65 eV), which closed under a fifth of that difference. A second search, twice as hard and from another seed, ended over 0.05 eV a cell above or below the first in 3 of 78 plain overlayers, and in 33 of 76 rebuilt layers. Those 33 differed by a median 3% of the mean reaction energy (0.04 eV), and four by over 10%. On the same structures and one k-point, VASP differed from our DFT code by a mean 0.7% in both 173 reaction energies (0.01 eV) and 100 removal energies (0.03 eV).", "lowest_structure_in_r²SCAN+rVV10": "The added atoms lie on the surface, and break none of its back bonds.", "reaction_energies_eV (negative is downhill)": [{"reaction": "1/2 H₂(g) → H(surface)", "mean_from_the_starting_surface": {"r²SCAN+rVV10": -0.35, "RPBE": -0.25, "rev-vdW-DF2": -0.3, "HSE06": -0.34}, "methods_on_its_sign": "they agree", "mean_from_2_to_6_in_the_cell": {"r²SCAN+rVV10": -0.37, "RPBE": -0.27, "rev-vdW-DF2": -0.32, "HSE06": -0.37}}, {"reaction": "H(g) → H(surface)", "mean_from_the_starting_surface": {"r²SCAN+rVV10": -2.68, "RPBE": -2.53, "rev-vdW-DF2": -2.73, "HSE06": -2.61}, "methods_on_its_sign": "they agree"}], "taking_off_an_atom": {"about": "The energy to take one atom of the surface into the gas, alone or with ligands from within 5 Å. PET-MAD-S ranked up to 12 unlike atoms that have enough within that reach, mostly with only their own and the nearest others, and DFT relaxed what the easiest of those left behind. That had no further search, so each value is an upper bound on its reaction's energy in this cell. A lone atom was taken from a modified site. Bonds and moves are net changes, since a like atom can drop into the hole. Only these products were tried.", "from_this_surface": [{"leaves_as": "H₂O(g)", "its_unpaired_electrons_in_r²SCAN+rVV10": 0, "energy_eV": {"r²SCAN+rVV10": 1.28, "RPBE": 0.35, "rev-vdW-DF2": 0.9, "HSE06": 0.99}, "methods_on_the_sign": "they agree", "bonds_cut": {"Zn–O": 3, "Zn–H": 1}, "net_bonds_gained_by_the_rest": {"Zn–Zn": 2}, "its_ligands": "It had 1 of its 2 ligands, and took 1 from other atoms.", "atoms_tried": 6, "largest_move_of_the_rest_Å": 1.02}]}, "the_modified_layer": {"about": "All in r²SCAN+rVV10, as means over each group. For the surface's own atoms, two numbers are the values before and after the modification. Bonds are judged by distance. A back bond joins two of the starting surface's atoms, other than H and terminal groups, and counts as broken once it's 25% longer or another atom has gone into it. ICOHP (more negative for a stronger covalent bond, and not a bond energy) and the bond order ICOBI come from our DFT code's own, still provisional projection, and compare only between bonds of the same elements. Bader's charges are left out where their basins are in doubt. Löwdin's depend on the projection, and show only trends.", "added_atoms": [{"atoms": "3 H, bonded to 1 O", "height_over_those_Å": 0.9, "Bader_charge_e": 0.59, "Löwdin_charge_e": 0.41, "H–O": {"length_Å": 0.969, "ICOHP_eV": -9.35, "ICOBI": 0.78}}, {"atoms": "3 H, bonded to 1 Zn", "height_over_those_Å": 1.46, "Bader_charge_e": -0.38, "Löwdin_charge_e": -0.47, "H–Zn": {"length_Å": 1.545, "ICOHP_eV": -3.11, "ICOBI": 0.57}}], "lowest_and_highest_added_atom_over_the_starting_top_Å": [0.86, 1.79], "mean_distance_to_the_nearest_like_added_atom_Å": {"H": 2.37}, "the_surface's_atoms": [{"atoms": "3 O, bonded to 1 H of the added atoms", "rise_Å": -0.02, "Bader_charge_e": [-1.24, -1.25], "change_of_Löwdin_charge_e": 0.23, "back_bonds_an_atom": {"before": 3.0, "kept": 3.0}, "kept_back_bonds": {"to": "Zn", "length_Å": [1.885, 2.044], "ICOHP_eV": [-2.56, -1.59], "ICOBI": [0.339, 0.188]}}, {"atoms": "3 Zn, bonded to 1 H of the added atoms", "rise_Å": 0.59, "Bader_charge_e": [1.24, 1.04], "change_of_Löwdin_charge_e": -0.14, "back_bonds_an_atom": {"before": 3.0, "kept": 3.0}, "kept_back_bonds": {"to": "O", "length_Å": [1.888, 2.049], "ICOHP_eV": [-2.41, -1.47], "ICOBI": [0.328, 0.171]}}], "broken_back_bonds_in_the_cell": 0}, "levels_eV": {"about": "The edges are the highest filled and lowest empty levels on the mesh, from the vacuum over the top face. The whole slab's are often states of its untreated back, so the upper half's take only levels with a third or more of their weight above about the starting slab's middle, and can jump by 1 eV or more as a level crosses that share. They are a thin slab's, which may be surface states, and aren't the bulk's ionisation energy or electron affinity.", "edges": {"r²SCAN+rVV10": {"before": {"whole_slab": [-5.91, -4.65], "upper_half": [-5.91, -4.65]}, "after": {"whole_slab": [-6.26, -4.89], "upper_half": [-6.54, -4.89]}}, "HSE06": {"before": {"whole_slab": [-6.7, -4.17], "upper_half": [-6.7, -4.17]}, "after": {"whole_slab": [-7.13, -4.48], "upper_half": [-7.21, -4.48]}}}, "rise_of_the_vacuum_level_over_the_held_atoms'_potential": {"r²SCAN+rVV10": 0.33, "RPBE": 0.35, "rev-vdW-DF2": 0.24, "HSE06": 0.41}}, "other_structures": {"others_that_r²SCAN+rVV10_relaxed_to_within_0.01_to_0.2_eV_a_cell": 1, "some_with_other_sites_or_bonds (which needn't be the next lowest)": [{"r²SCAN+rVV10_energy_above_this_one_eV_a_cell": 0.79, "added_atoms": "4 H bonded to 1 O; 2 H bonded to 1 Zn. Broken bonds of the surface's own: 0."}, {"r²SCAN+rVV10_energy_above_this_one_eV_a_cell": 1.19, "added_atoms": "4 H bonded to 1 O; 1 H bonded to 1 Zn; 1 H bonded to 2 Zn. Broken bonds of the surface's own: 2. New ones: 2."}]}, "structure": {"about": "Relaxed in r²SCAN+rVV10, in Cartesian Å, and without its 64 deepest atoms.", "cell": [[12.903, 0.0, 0.0], [0.0, 10.392, 0.0], [0.0, 0.0, 29.0]], "added": ["H 4.84 2.29 13.11", "H 11.29 1.78 12.98", "H 11.29 6.99 12.98", "H 4.84 4.73 12.23", "H 11.29 4.88 12.20", "H 11.29 10.07 12.17"], "others": ["Zn 4.84 2.37 11.57", "Zn 11.29 2.41 11.57", "Zn 11.29 7.61 11.55", "O 1.59 4.52 11.33", "O 8.09 4.52 11.33", "O 11.29 4.46 11.32", "O 11.29 9.66 11.30", "O 1.59 9.74 11.29", "O 8.08 9.74 11.29", "O 4.84 4.56 11.28", "O 4.84 9.74 11.26", "Zn 1.61 2.68 11.00", "Zn 8.07 2.68 11.00", "Zn 1.57 7.92 10.97", "Zn 8.11 7.92 10.97", "Zn 4.84 7.94 10.92", "Zn 6.46 10.39 10.50", "Zn 3.22 10.39 10.50", "Zn 0.05 5.17 10.42", "Zn 9.63 5.17 10.42", "Zn 3.15 5.13 10.42", "Zn 6.53 5.13 10.42", "Zn 9.63 0.00 10.40", "Zn 0.05 0.00 10.40", "O 6.41 1.97 10.39", "O 3.27 1.97 10.39", "O 12.85 1.96 10.37", "O 9.73 1.96 10.37", "O 3.21 7.10 10.36", "O 6.47 7.10 10.36", "O 12.85 7.13 10.36", "O 9.73 7.13 10.36", "O 3.22 9.74 8.55", "O 6.46 9.74 8.55", "O 12.89 4.54 8.55", "O 9.69 4.54 8.55", "O 3.23 4.54 8.54", "O 6.45 4.54 8.54", "O 12.89 9.74 8.53", "O 9.69 9.74 8.53", "Zn 6.42 2.56 8.50", "Zn 3.26 2.56 8.50", "Zn 12.88 2.57 8.49", "Zn 9.70 2.57 8.49", "Zn 12.87 7.77 8.48", "Zn 9.71 7.77 8.48", "Zn 3.21 7.78 8.44", "Zn 6.47 7.78 8.44", "Zn 4.84 10.35 7.65", "Zn 1.62 10.38 7.63", "Zn 8.06 10.38 7.63", "Zn 1.61 5.15 7.63", "Zn 8.07 5.15 7.63", "Zn 4.84 5.17 7.62", "Zn 11.29 5.17 7.62", "Zn 11.29 10.37 7.61", "O 1.61 1.96 7.58", "O 8.07 1.96 7.58", "O 4.84 7.14 7.57", "O 1.59 7.13 7.57", "O 8.09 7.13 7.57", "O 11.29 1.94 7.55", "O 4.84 1.93 7.55", "O 11.29 7.13 7.54"]}, "run_times": ["r²SCAN+rVV10 relaxation of the starting surface in our DFT code, with other functionals' single points (128 atoms): 846 s on 16 vCPUs (AMD EPYC).", "r²SCAN+rVV10 relaxations of a gas in our DFT code, with other functionals' single points, 3 runs (1 to 3 atoms): 29 to 800 s each on 8 vCPUs (AMD EPYC).", "relaxations with the treatment undone, on the learned potential PET-MAD-S (1.6): 29 s on 16 vCPUs (Intel Xeon Platinum 8259CL).", "HSE06 single points in our DFT code, from r²SCAN+rVV10's states (128 atoms): 46 s on one H200.", "basin hopping on the learned potentials PET-MAD-XS and PET-MAD-S (1.6), 2 runs (134 atoms): 1,738 to 1,824 s each on 16 vCPUs (AMD EPYC).", "r²SCAN+rVV10 relaxations of a coverage's candidates in our DFT code, with other functionals' single points, 2 runs (134 atoms): 1,466 to 4,327 s each on 16 vCPUs (AMD EPYC, AMD EPYC 9755).", "relaxations with a learned potential, and not DFT (134 atoms): 2 s on one shared H100.", "r²SCAN+rVV10 relaxations of the surfaces that products leave behind, in our DFT code, with other functionals' single points (131 atoms): 976 s on 16 vCPUs (AMD EPYC 9755).", "HSE06 single points in our DFT code, from r²SCAN+rVV10's states (134 atoms): 82 s on one H100."]}